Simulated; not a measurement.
{"formula": "SrCa5Sb4", "space_group": "C2/m", "property": "phonon spectrum", "method": {"name": "harmonic phonons by finite displacements in r²SCAN+rVV10", "program": "Our DFT code for the forces and phonopy 4.13 for the interpolation, with our own scripts for the force constants and sums", "known_error": "In our tests of r²SCAN, 11 of 136 crystals with a measured structure had an imaginary mode, and in 7 crystals whose lowest mode was at 20i to 73i cm⁻¹, VASP's lay within 9 cm⁻¹ of it."}, "notes": ["The force constants are from frozen waves at 6 distinct wavevectors, on a superlattice that is at least 10 Å across.", "The LO–TO splitting is from Born charges and ε∞ found by perturbation theory in our DFT code with r²SCAN.", "The optical frequencies at Γ are without the shift of the longitudinal modes.", "The zone's boundary is listed only where a wave doubles the cell.", "The dispersion's lines are in the reciprocal axes of the conventional cell, and run from Γ up to the wave that doubles the primitive cell. A point with * is interpolated, which is least sure for the lowest branches, and can make a real mode imaginary. At ζ = 0 the longitudinal modes have their shift for that direction.", "A negative frequency is an imaginary one.", "Wavevectors q are in the reciprocal axes of the conventional cell.", "The values leave out spin–orbit coupling.", "The remaining notes are on the crystal's structure and ground state.", "Without spin–orbit coupling, a narrow gap in r²SCAN+rVV10 of a compound of Sb, Te, Hg or Tl can be too wide as well as too narrow."], "caution": "Some of these results are doubtful; see the notes after them.", "structure": {"cell": {"a": 17.311, "b": 5.066, "c": 7.878, "beta": 94.4}, "sites": [["Sr", "2a", 0, 0, 0], ["Ca", "2c", 0, 0, 0.5], ["Ca", "4i", 0.3303, 0, 0.9979], ["Ca", "4i", 0.3425, 0, 0.5245], ["Sb", "4i", 0.19, 0, 0.2461], ["Sb", "4i", 0.4686, 0, 0.2588]], "relaxed_in": "r²SCAN+rVV10", "starting_structure": "a calculated one from the Alexandria database"}, "values": {"has_imaginary_modes": true, "most_imaginary_frequency_cm-1": -41, "most_imaginary_at": "Γ", "highest_frequency_cm-1": 233, "optical_frequencies_at_gamma_cm-1": [-41, 67, 73, 81, 84, 85, 90, 91, 94, 95, 110, 114, 116, 128, 131, 148, 154, 159, 162, 169, 172, 184, 189, 189, 191, 221, 231], "highest_longitudinal_frequency_at_gamma_cm-1": 233, "frequencies_at_zone_boundary_cm-1": {"q = (1, 0, 0)": [-18, 17, 39, 50, 55, 61, 69, 83, 85, 89, 95, 101, 109, 112, 116, 120, 120, 132, 143, 157, 159, 174, 174, 177, 181, 184, 194, 196, 218, 227], "q = (1/2, 1/2, 0)": [9, 46, 61, 73, 74, 74, 76, 77, 82, 83, 93, 102, 106, 109, 114, 116, 118, 130, 137, 141, 161, 164, 170, 178, 178, 196, 200, 208, 209, 230], "q = (0, 0, 1/2)": [23, 27, 48, 50, 53, 55, 74, 78, 80, 83, 91, 93, 106, 113, 129, 130, 135, 140, 149, 152, 155, 162, 166, 175, 180, 191, 195, 210, 220, 224], "q = (1/2, 1/2, 1/2)": [28, 42, 51, 61, 75, 77, 78, 86, 92, 93, 95, 103, 114, 115, 117, 118, 126, 129, 135, 144, 160, 167, 170, 174, 181, 190, 191, 206, 210, 213], "q = (1, 0, 1/2)": [40, 53, 55, 55, 59, 60, 74, 76, 78, 80, 92, 94, 105, 108, 129, 132, 134, 137, 146, 149, 156, 158, 168, 171, 183, 193, 194, 200, 212, 219]}, "dispersion_cm-1": {"(ζ, 0, 0)": {"ζ = 0": [-39, 0, 0, 0, 67, 73, 81, 84, 89, 91, 93, 95, 106, 114, 116, 116, 128, 131, 148, 154, 162, 169, 171, 178, 184, 189, 191, 196, 221, 233], "ζ = 1/2*": [-32, 12, 24, 30, 65, 69, 78, 80, 84, 92, 95, 99, 107, 114, 115, 118, 123, 133, 146, 155, 160, 172, 172, 176, 183, 188, 193, 196, 220, 229], "ζ = 1": [-18, 17, 39, 50, 55, 61, 69, 83, 85, 89, 95, 101, 109, 112, 116, 120, 120, 132, 143, 157, 159, 174, 174, 177, 181, 184, 194, 196, 218, 227]}, "(0, ζ, 0)": {"ζ = 0": [-41, 0, 0, 0, 67, 73, 81, 84, 85, 90, 91, 94, 95, 110, 114, 118, 128, 131, 150, 154, 159, 162, 172, 184, 188, 189, 189, 214, 221, 231], "ζ = 1/2*": [22, 40, 60, 73, 74, 75, 77, 77, 81, 88, 90, 99, 107, 109, 115, 116, 118, 129, 136, 144, 162, 164, 171, 172, 183, 192, 203, 206, 211, 229], "ζ = 1": [-18, 17, 39, 50, 55, 61, 69, 83, 85, 89, 95, 101, 109, 112, 116, 120, 120, 132, 143, 157, 159, 174, 174, 177, 181, 184, 194, 196, 218, 227]}, "(0, 0, ζ)": {"ζ = 0": [-41, 0, 0, 0, 67, 73, 81, 84, 85, 90, 91, 94, 95, 114, 116, 119, 128, 143, 148, 154, 160, 162, 169, 173, 184, 189, 191, 214, 221, 231], "ζ = 1/4*": [-29, 15, 27, 49, 57, 71, 73, 75, 79, 84, 89, 100, 108, 117, 119, 123, 127, 145, 149, 150, 159, 162, 171, 172, 183, 191, 191, 215, 218, 229], "ζ = 1/2": [23, 27, 48, 50, 53, 55, 74, 78, 80, 83, 91, 93, 106, 113, 129, 130, 135, 140, 149, 152, 155, 162, 166, 175, 180, 191, 195, 210, 220, 224]}}, "density_of_states": {"bin_width_cm-1": 20, "percent_of_modes": [1, 3, 7, 12, 13, 14, 9, 8, 11, 10, 8, 2], "percent_imaginary": 1.4}, "mean_frequency_cm-1": null, "zero_point_energy_meV_per_atom": null, "vibrational_entropy_J_per_K_mol_atoms": null, "isochoric_heat_capacity_J_per_K_mol_atoms": null}, "ground_state": {"method": "r²SCAN+rVV10", "program": "our DFT code", "energy_above_hull_meV_per_atom": 82, "magnetic_order": "none"}, "notes_on_the_results": {"notes": ["There are imaginary modes at 2 of the 6 wavevectors that were calculated. The lowest calculated mode is 41i cm⁻¹ at Γ. It has 56% of its kinetic energy on Ca, 26% on Sb and 17% on Sr. Ca moves furthest. So the crystal would distort at 0 K, unless zero-point motion prevents it. Heat can make such a structure stable, which harmonic phonons can't show.", "The sums over the modes don't count as values, since they need every mode to be real. With every imaginary mode, which is 1.4% of all, taken as a real one of the same size, the sums over the zone give a mean frequency of 123 cm⁻¹, a zero-point energy of 23.0 meV per atom, and at 298 K an entropy of 41.6 and a heat capacity of 24.1 J/(K·mol of atoms)."]}, "run_times": {"this_property": ["Our DFT code, r²SCAN+rVV10 single point, 90 runs: from 18 s (10 atoms, 192 k-points) to 1.9 min (20 atoms, 96 k-points) on 16 vCPUs, summing to 72 min.", "Our DFT code, r²SCAN DFPT permittivity and Born charges with their ground state (10 atoms, 128 k-points, 363-point k-mesh for the density and further k-points of its own for the field's response): 2.9 min on 16 vCPUs (AMD EPYC).", "phonopy, phonon spectrum and thermal properties from given force constants (10 atoms): 2 s on 4 vCPUs (Intel Xeon).", "phonopy, phonon density of states from given force constants (10 atoms): 2 s on 4 vCPUs (Intel Xeon).", "phonopy, phonon dispersion from given force constants (10 atoms): 1 s on 4 vCPUs (Intel Xeon).", "Together these used 20 vCPU-hours."]}}